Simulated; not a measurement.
{"formula": "VCoNiGa", "space_group": "I-4m2", "property": "orbital make-up of the electronic states", "method": {"name": "r²SCAN, with Löwdin's projections of the states", "program": "our DFT code", "known_error": "In our tests on 61 crystals, our DFT code and VASP agreed within 0.05 eV on a centre and 1 point on a share nine times in ten, but another choice of orbitals often changes a share by 10 to 60% of itself, and typically moves a centre by 0.1 eV, or by 0.3 for an early metal's d and 0.7 for a metal's p."}, "notes": ["Our DFT code projects the states on free atoms' orbitals, made orthogonal by Löwdin's method, and our own script averages over energy, so counts and shares are approximate.", "A shell's centre is the mean energy of the middle 80% of its filled states, over all its element's atoms, and its marks are the means around their 10% and 90% points. Its count includes its share of the bonds, so a formally empty shell has one too.", "Energies are from the Fermi level, and states are counted down to −12 eV, or −17 for V 3d, Ga 4s and Ga 4p. A shell may have gaps between its marks, so its centre is a mean and needn't be a level. Weight in a distant band can pull a mark far out, and the centre too.", "Densities of states are of both spins, and are converged to about 5%, except beside narrow peaks and in dips. Those at the Fermi level are averaged over about 0.1 eV, so beside a steep edge they take in its tail.", "The rest of the states lies in shells that aren't named, such as most elements' outer s, or in no orbital, as between the atoms. Most metals' empty p shells aren't projected on, so their neighbours' counts and shares take in part of that weight.", "The remaining notes are on the crystal's structure and ground state.", "r²SCAN puts the magnetic metals Cr, Fe and Co too low in energy beside many of their compounds, so one that has been made can seem unstable, most of all where that element is among its competing phases.", "r²SCAN can give a metal moments that are too large, or that the real one lacks, and can choose the wrong order."], "caution": "The crystal's structure or ground state is in some doubt; see the notes after the results.", "structure": {"cell": {"a": 4.088, "c": 5.73}, "sites": [["V", "2a", 0, 0, 0], ["Co", "2c", 0, 0.5, 0.25], ["Ni", "2d", 0, 0.5, 0.75], ["Ga", "2b", 0, 0, 0.5]], "relaxed_in": "r²SCAN", "starting_structure": "a calculated one from the Alexandria database"}, "values": {"filled_shells": {"V 3d": {"electrons_per_atom": 4.0, "centre_eV": -2.3, "lower_mark_eV": -5.0, "upper_mark_eV": -0.3}, "Co 3d": {"electrons_per_atom": 7.8, "centre_eV": -2.69, "lower_mark_eV": -4.5, "upper_mark_eV": -1.4}, "Ni 3d": {"electrons_per_atom": 8.8, "centre_eV": -2.99, "lower_mark_eV": -4.4, "upper_mark_eV": -1.7}, "Ga 4s": {"electrons_per_atom": 1.2, "centre_eV": -8.18, "lower_mark_eV": -9.8, "upper_mark_eV": -4.2}, "Ga 4p": {"electrons_per_atom": 2.8, "centre_eV": -4.12, "lower_mark_eV": -6.6, "upper_mark_eV": -1.5}}, "states_at_the_fermi_level_per_eV_per_atom": 0.76, "mean_states_per_eV_per_atom_in_ranges_from_the_fermi_level": {"−1.5 to 0 eV": 0.59, "−0.3 to 0 eV": 0.55, "0 to 0.3 eV": 0.98, "0 to 1.5 eV": 0.91}, "shares_at_the_fermi_level_percent": {"V 3d": 73, "Ni 3d": 11, "Co 3d": 10, "Ga 4p": 3, "the rest": 3}, "states_at_the_fermi_level_per_eV_per_atom_of_its_element": {"V 3d": 2.24, "Co 3d": 0.31, "Ni 3d": 0.32, "Ga 4s": 0.011, "Ga 4p": 0.089}}, "ground_state": {"method": "r²SCAN", "program": "our DFT code", "energy_above_hull_meV_per_atom": 31, "magnetic_order": "ferromagnetic"}, "notes_on_the_results": {"notes": ["Within 1.5 eV of the Fermi level the density of states, per eV and atom and averaged over about 0.1 eV, is highest (1.67) at the lower end of that range. Within 1.5 eV of the Fermi level it is lowest (0.20) at −0.50 eV.", "The remaining notes are on the crystal's structure and ground state.", "The crystal's relaxation moved far from the starting structure.", "The crystal's structure is within 0.1 Å of space group F-43m."]}, "run_times": {"this_property": ["Our DFT code, r²SCAN single point with density of states (4 atoms, 12×12×12 k-mesh, 23×23×23 k-mesh for the density of states, spin-polarised): 1.8 min on 16 vCPUs (AMD EPYC)."]}}